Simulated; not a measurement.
{"formula": "Mo3(PO4)4", "space_group": "P2_1/c", "property": "Bader charges", "method": {"name": "r²SCAN+U (U = 2.7 eV on Mo), with Bader's analysis of the density", "program": "our DFT code", "known_error": "In our tests on over 100 crystals, our DFT code's and VASP's mean charges of an element differed by 0.01 e in the median, and by about 0.3 e at most, in perchlorates, where our DFT code's match a calculation with all the electrons."}, "notes": ["Sites are numbered by element in the order of the structure's list, and are given only where an element's atoms differ by 0.05 e or more.", "A Bader charge is not an oxidation state: in a salt it's usually smaller, and in an alloy it also counts how the atoms share the space.", "Our own script averages the atoms' charges, and gives any maximum of the density on a bond between two like atoms of a non-metal or metalloid to those atoms.", "The remaining notes are on the crystal's structure and ground state.", "The gap in r²SCAN+U may be too narrow, but a U on Mo or W can also open a gap in a crystal that is really a metal.", "r²SCAN+U can choose the wrong magnetic order, or give one to a crystal that really has none."], "caution": "The crystal's structure or ground state is in some doubt; see the notes after the results.", "values": {"mean_charges_e": {"Mo": 2.5, "P": 3.91, "O": -1.45}, "charges_of_unlike_sites_e": {"O1": -1.45, "O2": -1.49, "O3": -1.44, "O4": -1.49, "O5": -1.44, "O6": -1.44, "O7": -1.47, "O8": -1.35}, "mean_basin_volumes_Å3": {"Mo": 11.3, "P": 2.8, "O": 15.7}}, "structure": {"cell": {"a": 8.603, "b": 5.097, "c": 15.588, "beta": 117.56}, "sites": [["Mo", "2a", 0, 0, 0], ["Mo", "4e", 0.3117, 0.0509, 0.2977], ["P", "4e", 0.0367, 0.507, 0.1498], ["P", "4e", 0.4311, 0.0241, 0.1173], ["O", "4e", 0.0121, 0.6646, 0.9395], ["O", "4e", 0.0759, 0.7063, 0.633], ["O", "4e", 0.122, -0.0011, 0.3297], ["O", "4e", 0.1987, 0.0986, 0.7353], ["O", "4e", 0.2501, 0.0656, 0.0312], ["O", "4e", 0.4156, 0.0053, 0.2116], ["O", "4e", 0.4431, 0.7336, 0.3787], ["O", "4e", 0.5004, 0.75, 0.6043]], "relaxed_in": "r²SCAN+U (U = 2.7 eV on Mo)", "starting_structure": "a calculated one from the Alexandria database"}, "ground_state": {"method": "r²SCAN+U", "program": "our DFT code", "energy_above_hull_meV_per_atom": 52, "magnetic_order": "ferromagnetic"}, "notes_on_the_results": {"notes": ["The basins leave out 2% of the cell, where the density is under 0.001 electrons per bohr³.", "The remaining notes are on the crystal's structure and ground state.", "Learned potentials relaxed some other structures of this formula and put them higher, and DFT didn't calculate them, so one may still be lower."]}, "run_times": {"this_property": ["Our DFT code, r²SCAN+U single point with Bader charges (46 atoms, 80 k-points, spin-polarised): 1.7 min on 16 vCPUs (AMD EPYC)."]}}